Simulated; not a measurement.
{"formula": "Cu2ZnGeSe4", "space_group": "I-42m", "property": "point defect", "of": {"defect": "Sb on Ge's site"}, "method": {"name": "HSE06 supercell at one k-point, with the atoms relaxed from where r²SCAN left them after a search in PBEsol, and corrected for its size, with r²SCAN's changes of energy in a larger supercell of 128 atoms", "program": "VASP 6.6.1, with our DFT code for the band gap and the permittivities, our DFT code for the step to the valence-band top and the gap's change on relaxing, and pydefect 0.10.1 for the correction", "known_error": "Twenty donors' levels were 0.13 eV from measured ones on average, but the eight deeper than 0.1 eV were 0.3 off and the worst 1.2; those tests had no larger supercell, no relaxation in the hybrid and no host whose gap r²SCAN closes. Any check of this hybrid's levels against measurement, here or in the notes, used r²SCAN's step from the supercell's highest filled level to the valence-band top. None was repeated with the hybrid's own step, which is used here. That step is calculated in our DFT code, and is taken to be the same in VASP."}, "notes": ["Charges from +1 to −1 were calculated, in a supercell of 48 atoms whose images lie 10.4 Å apart. There, at one mean-value k-point, away from Γ, VASP relaxed nine defect structures with PBEsol, and then, with r²SCAN, the best at each charge that the defect held. A relaxation stops, often at its first step in the second functional, once it is predicted to gain under 4 meV more in the first or 8 meV in the second, and that gain is counted. One that runs out of steps may have up to 50 meV left. The size correction (after Kumagai and Oba) uses a static permittivity of 12.8 to 13.3 by axis, from our DFT code's perturbation theory with r²SCAN. That functional gives this crystal a direct gap of only 0.09 eV, so the permittivity is a rough one, from a coarse k-mesh that avoids the points of high symmetry.", "Only the nearest neighbours are listed, so longer bonds may be left out.", "The remaining notes are on the crystal's structure and ground state.", "Another structure of this formula, one from our own calculations in space group I-4, lies 5 meV per atom below the crystal.", "r²SCAN puts Cu's and Ag's filled d levels too high, so such a compound's gap is typically 0.6 to 1.1 eV too narrow, and can close."], "caution": "Some of these results are doubtful; see the notes after them.", "structure": {"cell": {"a": 5.58, "c": 11.187}, "sites": [["Cu", "4d", 0, 0.5, 0.25], ["Zn", "2a", 0, 0, 0], ["Ge", "2b", 0, 0, 0.5], ["Se", "8i", 0.2451, 0.2451, 0.3709]], "relaxed_in": "r²SCAN", "starting_structure": "a calculated one from the Materials Project"}, "values": {"host_band_gap_eV": 0.92, "stable_charges": [1, 0], "transition_levels": [{"charges": "+1/0", "above_valence_band_eV": 0.55, "below_conduction_band_eV": 0.38}], "capture_of_a_carrier": {"charge_before": 0, "captures": "hole", "zero_phonon_line_eV": 0.55, "relaxation_energy_eV": 0.23, "mean_phonon_energy_meV": 22, "huang_rhys_factor": 10.5, "classical_barrier_to_nonradiative_capture_eV": 0.11, "emission_peak_if_radiative_eV": 0.32, "emission_width_at_300_K_eV": 0.26}}, "ground_state": {"method": "r²SCAN", "program": "our DFT code", "energy_above_hull_meV_per_atom": 8, "magnetic_order": "none"}, "notes_on_the_results": {"notes": ["VASP then relaxed the perfect cell and three of the defect's structures in HSE06, on the same lattice. The perfect cell's atoms moved by up to 0.04 Å, which gained 0.13 eV, and the defect's structures were given the same moves beforehand. The valence-band top is the perfect cell's highest level, moved by HSE06's own step from its k-point to the true top. The gap of 0.92 eV is HSE06's by our DFT code on r²SCAN's structure, plus the 0.12 eV by which relaxing widened it in the crystal's own cell. The step from the perfect cell's highest filled level to the valence-band top is 0.37 eV, by two HSE06 runs in our DFT code: the relaxed perfect supercell at its one k-point, and the crystal's own cell on a k-mesh, with its atoms given that part of the supercell's moves which keeps the crystal's symmetry. Having only one k-point shifts that level, usually downwards through the exact exchange, and counting the step from it cancels that error.", "With r²SCAN, VASP also relaxed the states that are stable or nearly so in a larger supercell, of 128 atoms whose images lie 15.8 Å apart, and corrected them likewise. That changed their energies by −0.01 eV at +1, −0.03 eV at 0 and −0.05 eV at −1. HSE06 wasn't run in that cell, and its energies at those charges are given the same changes.", "As the Fermi level rises through the gap, the defect's charge goes from +1 to 0. (+1/0) lies 0.55 eV above the valence-band top and 0.38 eV below the conduction-band bottom. No negative state was found to be stable in the gap (though the crossing (0/−1) lies only 0.04 eV inside the conduction band).", "Counting from the valence-band top, the study from r²SCAN's energies, in HSE06's gap of 0.80 eV on r²SCAN's structure, has (+1/0) at 0.50 eV.", "At a charge of +1, it has 4 Se at 2.51 Å, where Ge had 4 Se at 2.38 Å. At a charge of 0, with one unpaired electron and 76% of the atoms' spin on four Se and one Sb, it has 4 Se at 2.62 Å, where Ge had 4 Se at 2.38 Å.", "The defect's own relaxation in HSE06 gained 0.02 eV at +1, 0.02 eV at 0 and 0.01 eV at −1.", "At a charge of 0 the defect can capture a hole from the valence-band top, which frees 0.55 eV. The atoms then move, by 2.3 amu^½ Å in mass-weighted distance, and give 0.23 eV to phonons, so the emission peaks at 0.32 eV. Of that relaxation, 0.03 eV is the correction for the cell's size, mostly for the ions' polarisation beyond it. The motion and its forces are only those within the cell. By the forces that set off that motion, the phonons' mean energy is 22 meV, and so the Huang–Rhys factor is 11. That makes the band 0.17 eV wide at half its height in the cold, and 0.26 eV at 300 K. The two states' parabolas cross 0.11 eV up, which is the classical barrier to capture without light. Any error in HSE06's gap passes into these energies. Stiff modes rule the phonons' mean energy, so the Huang–Rhys factor is a lower bound. In our one test, HSE06 put the emission of C in GaN 0.6 eV too low.", "Not every starting structure settled in the search for a distortion that traps an electron at a charge of +1, so a lower state at a charge of 0 may have been missed."]}, "run_times": {"this_property": ["Our DFT code, r²SCAN single point (8 atoms, 75 k-points): 7 s on 4 vCPUs (AMD EPYC).", "Our DFT code, HSE06 single point with band energies, 2 runs (8 atoms, 5×5×5 k-mesh): 74 s (bands at 2 k-points) and 80 s (bands at 3 k-points) on 16 vCPUs (AMD EPYC).", "Our DFT code, HSE06 single point (8 atoms, 5×5×5 k-mesh): 39 s on 16 vCPUs (AMD EPYC).", "Our DFT code, r²SCAN single point with band energies (8 atoms, 147 k-points, bands at 4 k-points): 9 s on 4 vCPUs (AMD EPYC).", "Our DFT code, r²SCAN DFPT permittivity and Born charges with their ground state (8 atoms, 75 k-points): 11 min on 4 vCPUs (AMD EPYC).", "Our DFT code, r²SCAN DFPT Γ-point phonons with their ground state (8 atoms, 75 k-points): 12 min on 16 vCPUs (AMD EPYC).", "pydefect, finite-size charge corrections, 14 runs: 2 to 3 s each on 4 vCPUs (AMD EPYC), summing to 30 s.", "Our DFT code, HSE06 single point of the perfect supercell for the step to the valence-band top (48 atoms, 1 k-point): 35 s on 16 vCPUs (Intel Xeon).", "Our DFT code, HSE06 single point with band edges, on the relaxed atoms, for the step to the valence-band top (8 atoms, 125 k-points): 43 s on 16 vCPUs (Intel Xeon).", "Our DFT code, HSE06 single point with band edges for the step to the valence-band top (8 atoms, 125 k-points): 14 s on 16 vCPUs (Intel Xeon).", "Its runs, timed or not, include those on the perfect crystal, and the semilocal search for the defect's structures."]}}